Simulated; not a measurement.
{"material": "Au(111) on MgSiN₂(100) (β-NaFeO₂ structure)", "family": "metal films on covalent crystals", "design": {"metal": "Au(111)", "substrate": "MgSiN2(100)"}, "interface": "Au(111) on MgSiN₂(100) (β-NaFeO₂ structure)", "metal_structure": "fcc", "model": "A clean film on a clean face, at 0 K. It is strained to a common cell with at least six of its atoms to a layer, and never to a smaller one or a multiple of that, even where the two lattices match, so it usually meets the face at many different sites. The work of adhesion is the work to part them, or twice the metal's surface energy if that is less. The contact angle follows from it by the Young–Dupré equation.", "method": "r²SCAN+rVV10 with PAW at 450 eV, in the DFT code. The learned potential PET-MAD searched for the face's reconstruction and the film's placing, and DFT relaxed the lowest that it found, with the ceramic's lower half held and the film's outer layers rigid. There is no dipole correction. Each material's crystal and surface energy, and an insulator's band edges, were calculated once beforehand, and aren't among this design's timed runs.", "check_against_measurements": {"summary": "This method failed its check. The work of adhesion was compared with published wetting, mostly read at second hand. Nearly all is of liquid drops, whose works were divided by 0.78, the median ratio of the liquids' measured tensions to the calculated surface energies. On 27 pairs, changes were 0.65 J/m² off, where 0.45 was allowed and predicting none gives 0.61, and the values were 0.7 J/m² too high on average, perhaps because the measured faces were oxidised. Changes of metal on one crystal were 0.44 off, against 0.70, and changes of crystal 0.92, against 0.36. The angle was not scored, and the height and the barrier are unchecked. Only six of the listed crystals were compared, and no film of Sb, Bi or a compound.", "properties": {}}, "known_limit": "The work to part is the strained film's, while the metal's surface energy is the unstrained one. The contact angle, the cap on the work of adhesion and any interface energy therefore mix the two, and may be biased where the strain changes the film's area by over 5%, as it does in this cell. The size of that bias wasn't calculated.", "work_of_adhesion_J_per_m2": 1.42, "work_to_part_J_per_m2": 1.42, "work_to_part_before_sides_relax_J_per_m2": 1.91, "work_to_part_by_PET_MAD_J_per_m2": 0.8, "given_back_as_sides_relax_J_per_m2": {"film": 0.11, "ceramic": 0.37}, "contact_angle_degrees": 81, "metal_surface_energy_J_per_m2": 1.22, "ceramic_surface_energy_mean_of_both_faces_J_per_m2": 2.28, "first_layer_above_highest_ceramic_atom_angstrom": 2.29, "first_layer_to_nearest_ceramic_atom": {"Au–N": {"least_angstrom": 2.2, "mean_angstrom": 2.97, "film_atoms": 14, "film_atoms_near_the_least": 4, "near_means_within_angstrom": 0.35}, "Au–Mg": {"least_angstrom": 2.67, "mean_angstrom": 3.22, "film_atoms": 14, "film_atoms_near_the_least": 5, "near_means_within_angstrom": 0.35}, "Au–Si": {"least_angstrom": 2.46, "mean_angstrom": 3.3, "film_atoms": 14, "film_atoms_near_the_least": 3, "near_means_within_angstrom": 0.35}}, "in_the_top_angstrom_of_a_cell_of_the_bare_face": "3 N, 2 Mg and 2 Si", "area_angstrom2": 96.2, "film_principal_strains": [-0.0086, -0.0475], "angle_as_laid_between_film_shortest_in_plane_bond_and_face_shortest_repeat_degrees": 29.0, "k_mesh": [5, 2, 1], "electron_barrier_with_HSE06_edges_eV": 3.75, "ceramic_HSE06_gap_on_its_mesh_eV": 5.58, "barrier_range_over_the_middle_atoms_eV": 0.57, "barrier_definition": "The bulk's HSE06 conduction edge, lined up on the electrostatic potential at the slab's middle atoms, less the slab's r²SCAN+rVV10 Fermi level. The range is the span of those atoms' line-ups. That span is between single sites of a thin, relaxed slab, and isn't the mean's error. In 173 test designs the innermost atoms alone moved the mean by at most about 0.25 eV.", "bulk_HSE06_and_r2SCAN_edges_seconds_on_16_CPUs": 57, "crystals": ["MgSiN₂ is indexed in Pna21, with a = 5.263 Å, b = 6.444 Å, c = 4.979 Å, as DFT relaxed it. It started from the Materials Project's entry mp-3677, which PET-MAD relaxed first."], "structure_relaxed_by_PET_MAD": {"cell_angstrom": [[0.0, 4.979, 0.0], [-19.332, 0.0, 0.0], [0.0, 0.0, 29.764]], "elements": ["N", "N", "N", "Mg", "Mg", "Mg", "Si", "Si", "Si", "N", "N", "N", "N", "N", "N", "Si", "Si", "Si", "Mg", "Mg", "Mg", "N", "N", "N", "N", "N", "N", "Mg", "Mg", "Mg", "Si", "Si", "Si", "N", "N", "N", "N", "N", "N", "Si", "Si", "Si", "Mg", "Mg", "Mg", "N", "N", "N", "N", "N", "N", "Mg", "Mg", "Mg", "Si", "Si", "Si", "N", "N", "N", "N", "N", "N", "Si", "Si", "Si", "Mg", "Mg", "Mg", "N", "N", "N", "N", "N", "N", "Mg", "Mg", "Mg", "Si", "Si", "Si", "N", "N", "N", "N", "N", "N", "Si", "Si", "Si", "Mg", "Mg", "Mg", "N", "N", "N", "Au", "Au", "Au", "Au", "Au", "Au", "Au", "Au", "Au", "Au", "Au", "Au", "Au", "Au", "Au", "Au", "Au", "Au", "Au", "Au", "Au", "Au", "Au", "Au", "Au", "Au", "Au", "Au", "Au", "Au", "Au", "Au", "Au", "Au", "Au", "Au", "Au", "Au", "Au", "Au", "Au", "Au", "Au", "Au", "Au", "Au", "Au", "Au", "Au", "Au", "Au", "Au", "Au", "Au", "Au", "Au"], "positions_angstrom": [[-5.499, 4.513, 5.5], [-11.943, 4.513, 5.5], [-18.387, 4.513, 5.5], [-5.625, 2.503, 5.537], [-12.069, 2.503, 5.537], [-18.513, 2.503, 5.537], [-2.481, 2.601, 6.056], [-8.925, 2.601, 6.056], [-15.369, 2.601, 6.056], [-2.608, 4.218, 5.852], [-9.052, 4.218, 5.852], [-15.496, 4.218, 5.852], [-3.867, 1.714, 6.28], [-10.311, 1.714, 6.28], [-16.755, 1.714, 6.28], [-4.124, 4.934, 6.349], [-10.567, 4.934, 6.349], [-17.011, 4.934, 6.349], [-0.771, 4.92, 6.391], [-7.215, 4.92, 6.391], [-13.659, 4.92, 6.391], [-0.985, 2.024, 6.592], [-7.428, 2.024, 6.592], [-13.872, 2.024, 6.592], [-4.21, 4.555, 8.116], [-10.654, 4.555, 8.116], [-17.098, 4.555, 8.116], [-4.063, 2.438, 8.281], [-10.506, 2.438, 8.281], [-16.95, 2.438, 8.281], [-0.795, 2.505, 8.318], [-7.239, 2.505, 8.318], [-13.683, 2.505, 8.318], [-0.62, 4.223, 8.411], [-7.064, 4.223, 8.411], [-13.508, 4.223, 8.411], [-5.841, 1.727, 8.925], [-12.285, 1.727, 8.925], [-18.729, 1.727, 8.925], [-5.635, 0.001, 9.025], [-12.079, 0.001, 9.025], [-18.523, 0.001, 9.025], [-2.43, 4.919, 9.099], [-8.874, 4.919, 9.099], [-15.318, 4.919, 9.099], [-2.22, 2.043, 9.228], [-8.664, 2.043, 9.228], [-15.108, 2.043, 9.228], [-5.459, 4.544, 10.732], [-11.906, 4.54, 10.723], [-18.324, 4.539, 10.727], [-5.666, 2.427, 10.9], [-12.114, 2.437, 10.869], [-18.531, 2.428, 10.887], [-2.43, 2.494, 10.928], [-8.871, 2.495, 10.93], [-15.292, 2.488, 10.942], [-2.625, 4.219, 11.028], [-9.063, 4.221, 11.025], [-15.486, 4.215, 11.048], [-3.842, 1.733, 11.575], [-10.304, 1.735, 11.531], [-16.711, 1.725, 11.557], [-4.036, 0.006, 11.664], [-10.48, 0.01, 11.636], [-16.905, 0.001, 11.671], [-0.814, 4.932, 11.68], [-7.266, 4.924, 11.738], [-13.689, 4.918, 11.763], [-1.007, 2.054, 11.825], [-7.469, 2.056, 11.872], [-13.877, 2.056, 11.892], [-4.215, 4.515, 13.372], [-10.659, 4.517, 13.33], [-17.092, 4.512, 13.386], [-4.016, 2.428, 13.588], [-10.49, 2.437, 13.502], [-16.886, 2.433, 13.54], [-0.813, 2.469, 13.531], [-7.301, 2.464, 13.601], [-13.71, 2.466, 13.619], [-0.633, 4.206, 13.603], [-7.091, 4.197, 13.691], [-13.489, 4.201, 13.729], [-5.844, 1.708, 14.12], [-12.264, 1.712, 14.2], [-18.69, 1.72, 14.048], [-5.675, 0.032, 14.177], [-12.061, 0.022, 14.223], [-18.573, 0.046, 14.132], [-2.404, -0.06, 14.401], [-8.891, -0.073, 14.427], [-15.299, -0.072, 14.477], [-2.195, 2.01, 14.44], [-8.752, 1.996, 14.398], [-15.134, 2.004, 14.449], [-6.726, 7.116, 16.963], [-5.388, 4.617, 16.626], [-9.424, 7.122, 16.534], [-8.145, 4.619, 17.054], [-12.269, 7.103, 16.736], [-10.986, 4.6, 16.511], [-15.097, 7.114, 16.66], [-13.697, 4.597, 16.96], [-17.906, 7.145, 16.899], [-16.476, 4.616, 16.968], [-20.69, 7.126, 16.565], [-19.156, 4.648, 16.585], [-23.376, 7.112, 16.963], [-21.977, 4.61, 17.051], [-6.73, 3.786, 19.416], [-5.355, 6.25, 19.417], [-9.533, 3.786, 19.349], [-8.141, 6.295, 19.417], [-12.243, 3.803, 19.353], [-10.858, 6.301, 19.12], [-15.014, 3.782, 19.389], [-13.622, 6.307, 19.323], [-17.786, 3.79, 19.423], [-16.382, 6.302, 19.348], [-20.509, 3.755, 19.309], [-19.174, 6.258, 19.304], [-23.309, 3.779, 19.443], [-21.901, 6.282, 19.409], [-6.701, 5.444, 21.896], [-5.32, 2.954, 21.896], [-9.462, 5.444, 21.896], [-8.082, 2.954, 21.896], [-12.224, 5.444, 21.896], [-10.843, 2.954, 21.896], [-14.986, 5.444, 21.896], [-13.605, 2.954, 21.896], [-17.748, 5.444, 21.896], [-16.367, 2.954, 21.896], [-20.509, 5.444, 21.896], [-19.128, 2.954, 21.896], [-23.271, 5.444, 21.896], [-21.89, 2.954, 21.896], [-6.701, 7.103, 24.264], [-5.32, 4.614, 24.264], [-9.462, 7.103, 24.264], [-8.082, 4.614, 24.264], [-12.224, 7.103, 24.264], [-10.843, 4.614, 24.264], [-14.986, 7.103, 24.264], [-13.605, 4.614, 24.264], [-17.748, 7.103, 24.264], [-16.367, 4.614, 24.264], [-20.509, 7.103, 24.264], [-19.128, 4.614, 24.264], [-23.271, 7.103, 24.264], [-21.89, 4.614, 24.264]]}, "structure_relaxed_by_DFT": {"cell_angstrom": [[0.0, 4.979, 0.0], [-19.332, 0.0, 0.0], [0.0, 0.0, 29.764]], "elements": ["N", "N", "N", "Mg", "Mg", "Mg", "Si", "Si", "Si", "N", "N", "N", "N", "N", "N", "Si", "Si", "Si", "Mg", "Mg", "Mg", "N", "N", "N", "N", "N", "N", "Mg", "Mg", "Mg", "Si", "Si", "Si", "N", "N", "N", "N", "N", "N", "Si", "Si", "Si", "Mg", "Mg", "Mg", "N", "N", "N", "N", "N", "N", "Mg", "Mg", "Mg", "Si", "Si", "Si", "N", "N", "N", "N", "N", "N", "Si", "Si", "Si", "Mg", "Mg", "Mg", "N", "N", "N", "N", "N", "N", "Mg", "Mg", "Mg", "Si", "Si", "Si", "N", "N", "N", "N", "N", "N", "Si", "Si", "Si", "Mg", "Mg", "Mg", "N", "N", "N", "Au", "Au", "Au", "Au", "Au", "Au", "Au", "Au", "Au", "Au", "Au", "Au", "Au", "Au", "Au", "Au", "Au", "Au", "Au", "Au", "Au", "Au", "Au", "Au", "Au", "Au", "Au", "Au", "Au", "Au", "Au", "Au", "Au", "Au", "Au", "Au", "Au", "Au", "Au", "Au", "Au", "Au", "Au", "Au", "Au", "Au", "Au", "Au", "Au", "Au", "Au", "Au", "Au", "Au", "Au", "Au"], "positions_angstrom": [[-5.499, 4.513, 5.5], [-11.943, 4.513, 5.5], [-18.387, 4.513, 5.5], [-5.625, 2.503, 5.537], [-12.069, 2.503, 5.537], [-18.513, 2.503, 5.537], [-2.481, 2.601, 6.056], [-8.925, 2.601, 6.056], [-15.369, 2.601, 6.056], [-2.608, 4.218, 5.852], [-9.052, 4.218, 5.852], [-15.496, 4.218, 5.852], [-3.867, 1.714, 6.28], [-10.311, 1.714, 6.28], [-16.755, 1.714, 6.28], [-4.124, 4.934, 6.349], [-10.567, 4.934, 6.349], [-17.011, 4.934, 6.349], [-0.771, 4.92, 6.391], [-7.215, 4.92, 6.391], [-13.659, 4.92, 6.391], [-0.985, 2.024, 6.592], [-7.428, 2.024, 6.592], [-13.872, 2.024, 6.592], [-4.21, 4.555, 8.116], [-10.654, 4.555, 8.116], [-17.098, 4.555, 8.116], [-4.063, 2.438, 8.281], [-10.506, 2.438, 8.281], [-16.95, 2.438, 8.281], [-0.795, 2.505, 8.318], [-7.239, 2.505, 8.318], [-13.683, 2.505, 8.318], [-0.62, 4.223, 8.411], [-7.064, 4.223, 8.411], [-13.508, 4.223, 8.411], [-5.841, 1.727, 8.925], [-12.285, 1.727, 8.925], [-18.729, 1.727, 8.925], [-5.635, 0.001, 9.025], [-12.079, 0.001, 9.025], [-18.523, 0.001, 9.025], [-2.43, 4.919, 9.099], [-8.874, 4.919, 9.099], [-15.318, 4.919, 9.099], [-2.22, 2.043, 9.228], [-8.664, 2.043, 9.228], [-15.108, 2.043, 9.228], [-5.458, 4.544, 10.736], [-11.906, 4.54, 10.726], [-18.322, 4.54, 10.732], [-5.662, 2.432, 10.886], [-12.109, 2.442, 10.855], [-18.526, 2.431, 10.875], [-2.427, 2.496, 10.924], [-8.867, 2.498, 10.924], [-15.287, 2.49, 10.94], [-2.625, 4.224, 11.034], [-9.061, 4.226, 11.028], [-15.482, 4.219, 11.056], [-3.84, 1.739, 11.577], [-10.302, 1.74, 11.535], [-16.706, 1.73, 11.564], [-4.038, 0.01, 11.664], [-10.481, 0.014, 11.633], [-16.904, 0.005, 11.671], [-0.814, 4.937, 11.676], [-7.263, 4.93, 11.732], [-13.684, 4.922, 11.764], [-1.0, 2.054, 11.824], [-7.464, 2.057, 11.868], [-13.868, 2.057, 11.896], [-4.221, 4.521, 13.374], [-10.668, 4.522, 13.323], [-17.093, 4.514, 13.388], [-4.016, 2.432, 13.584], [-10.491, 2.441, 13.497], [-16.883, 2.436, 13.542], [-0.811, 2.477, 13.526], [-7.298, 2.474, 13.591], [-13.707, 2.472, 13.619], [-0.626, 4.212, 13.599], [-7.087, 4.206, 13.683], [-13.481, 4.206, 13.733], [-5.849, 1.715, 14.122], [-12.265, 1.715, 14.221], [-18.69, 1.723, 14.051], [-5.672, 0.037, 14.186], [-12.05, 0.02, 14.237], [-18.567, 0.049, 14.135], [-2.409, -0.056, 14.392], [-8.896, -0.067, 14.411], [-15.304, -0.066, 14.469], [-2.197, 2.014, 14.43], [-8.751, 2.007, 14.395], [-15.133, 2.009, 14.45], [-6.734, 7.148, 16.884], [-5.383, 4.646, 16.603], [-9.43, 7.15, 16.506], [-8.166, 4.652, 17.032], [-12.29, 7.148, 16.628], [-10.978, 4.628, 16.507], [-15.114, 7.138, 16.644], [-13.708, 4.634, 16.939], [-17.914, 7.181, 16.816], [-16.487, 4.647, 16.929], [-20.704, 7.164, 16.542], [-19.176, 4.67, 16.576], [-23.378, 7.161, 16.944], [-21.973, 4.662, 17.035], [-6.721, 3.792, 19.332], [-5.35, 6.256, 19.326], [-9.526, 3.8, 19.322], [-8.131, 6.313, 19.348], [-12.23, 3.817, 19.286], [-10.845, 6.313, 18.977], [-15.003, 3.802, 19.324], [-13.596, 6.334, 19.254], [-17.772, 3.792, 19.358], [-16.369, 6.319, 19.272], [-20.493, 3.758, 19.244], [-19.155, 6.258, 19.218], [-23.3, 3.789, 19.384], [-21.887, 6.297, 19.356], [-6.706, 5.413, 21.75], [-5.325, 2.924, 21.75], [-9.468, 5.413, 21.75], [-8.087, 2.924, 21.75], [-12.23, 5.413, 21.75], [-10.849, 2.924, 21.75], [-14.991, 5.413, 21.75], [-13.61, 2.924, 21.75], [-17.753, 5.413, 21.75], [-16.372, 2.924, 21.75], [-20.515, 5.413, 21.75], [-19.134, 2.924, 21.75], [-23.276, 5.413, 21.75], [-21.896, 2.924, 21.75], [-6.706, 7.073, 24.117], [-5.325, 4.583, 24.117], [-9.468, 7.073, 24.117], [-8.087, 4.583, 24.117], [-12.23, 7.073, 24.117], [-10.849, 4.583, 24.117], [-14.991, 7.073, 24.117], [-13.61, 4.583, 24.117], [-17.753, 7.073, 24.117], [-16.372, 4.583, 24.117], [-20.515, 7.073, 24.117], [-19.134, 4.583, 24.117], [-23.276, 7.073, 24.117], [-21.896, 4.583, 24.117]]}, "run_times": ["search of a film's placings with PET-MAD (152 atoms): 133 s on 16 vCPUs (AMD EPYC).", "r²SCAN+rVV10 relaxation of a slab, 5 runs (56 to 152 atoms): 112 to 771 s each on 16 vCPUs (Intel Xeon).", "r²SCAN+rVV10 levels of a slab (152 atoms): 219 s on 16 vCPUs (Intel Xeon)."]}